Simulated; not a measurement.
{"formula": "Cs2InSn2Br7", "space_group": "I4/mmm", "property": "Bader charges", "method": {"name": "r²SCAN+rVV10, with Bader's analysis of the density", "program": "our DFT code", "known_error": "In our tests on over 100 crystals, our DFT code's and VASP's mean charges of an element differed by 0.01 e in the median, and by about 0.3 e at most, in perchlorates, where our DFT code's match a calculation with all the electrons."}, "notes": ["Sites are numbered by element in the order of the structure's list, and are given only where an element's atoms differ by 0.05 e or more.", "A Bader charge is not an oxidation state: in a salt it's usually smaller, and in an alloy it also counts how the atoms share the space.", "Our own script averages the atoms' charges, and gives any maximum of the density on a bond between two like atoms of a non-metal or metalloid to those atoms.", "The values leave out spin–orbit coupling.", "The remaining notes are on the crystal's structure and ground state.", "The gap of a halide in r²SCAN+rVV10 is typically 25 to 35% too narrow, by our tests.", "With spin–orbit coupling a gap in r²SCAN+rVV10 is usually too narrow, so it needn't be nearer the real one than the gap without."], "values": {"mean_charges_e": {"Cs": 0.87, "In": 0.83, "Sn": 1.17, "Br": -0.7}, "charges_of_unlike_sites_e": {"Br1": -0.67, "Br2": -0.75, "Br3": -0.68}, "mean_basin_volumes_Å3": {"Cs": 41.8, "In": 38.9, "Sn": 21.7, "Br": 41.7}}, "structure": {"cell": {"a": 5.728, "c": 28.979}, "sites": [["Cs", "4e", 0, 0, 0.1777], ["In", "2a", 0, 0, 0], ["Sn", "4e", 0, 0, 0.4005], ["Br", "2b", 0, 0, 0.5], ["Br", "4e", 0, 0, 0.2998], ["Br", "8g", 0, 0.5, 0.091]], "relaxed_in": "r²SCAN+rVV10", "starting_structure": "a calculated one from the Alexandria database"}, "ground_state": {"method": "r²SCAN+rVV10", "program": "our DFT code", "energy_above_hull_meV_per_atom": 108, "magnetic_order": "none"}, "notes_on_the_results": {"notes": ["The basins leave out 4% of the cell, where the density is under 0.001 electrons per bohr³."]}, "run_times": {"this_property": ["Our DFT code, r²SCAN+rVV10 single point with Bader charges (12 atoms, 100 k-points): 40 s on 4 vCPUs (Intel Xeon)."]}}